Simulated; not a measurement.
{"formula": "LuVF6", "space_group": "C2/m", "property": "relaxed structure and formation energy", "method": {"name": "r²SCAN+U (U = 1 eV on V)", "program": "dft", "known_error": "On oxides and halides with a U in our tests, it missed measured formation enthalpies by 0.03 eV per atom and volumes by 1% on average. Its competing phases and elements may have used any of our builds. Put on one zero, their energies agreed within 0.13 meV per atom in nine of ten, but about one magnetic run in fifty ended in another state."}, "notes": ["The hull is built from a list of measured and predicted phases of these elements, in the same method. Most of those were relaxed by a learned potential and then loosely by DFT, which in a few left the potential's cell as it was.", "The energies of the metals with a U, and of O₂, F₂ and Cl₂, each have a shift that is fitted to measured formation enthalpies.", "In our tests on fluorides of Cr and Co, the method favoured the metal's higher valence by about 0.2 eV per metal atom, which bears on the energy above the hull.", "A label such as F1 counts that element's sites, in the structure's order.", "The formation energy is relative to hcp Lu (ferromagnetic in r²SCAN, unlike the real metal; the moments lower that metal by about 25 meV per Lu atom), V's fitted energy and F₂'s fitted energy.", "Our list of phases has no other structure of this formula, so none was compared.", "In our tests on five chlorides and bromides, the gap in r²SCAN with a U was up to 1.5 eV too narrow. We have tested no fluoride, whose gap may be several eV too narrow.", "r²SCAN+U can choose the wrong magnetic order, or give one to a crystal that really has none."], "caution": "Some of these results are doubtful; see the notes after them.", "structure": {"cell": {"a": 9.748, "b": 5.762, "c": 5.627, "beta": 125.08}, "sites": [["Lu", "2a", 0, 0, 0], ["V", "2d", 0, 0.5, 0.5], ["F", "4i", 0.262, 0, 0.3347], ["F", "8j", 0.0365, 0.2617, 0.7743]], "relaxed_in": "r²SCAN+U (U = 1 eV on V)", "before_relaxation": {"source": "a calculated one from the Alexandria database", "space_group": "C2/m", "cell": {"a": 9.955, "b": 5.796, "c": 5.744, "beta": 125.21}, "sites": [["Lu", "2a", 0, 0, 0], ["V", "2d", 0, 0.5, 0.5], ["F", "4i", 0.2592, 0, 0.2993], ["F", "8j", 0.02, 0.2591, 0.7611]]}}, "values": {"formation_energy_eV_per_atom": -3.761, "energy_above_hull_meV_per_atom": 39, "band_gap_eV": 1.73, "gap_is_direct": false, "least_direct_gap_eV": 1.81, "density_g_per_cm3": 4.36, "volume_Å3_per_atom": 16.16, "magnetic_order": "ferromagnetic", "kind_of_order_is_decided_in_this_method": false, "net_moment_μB_per_formula_unit": 2.0, "dimensions_of_bonding": 3, "is_polar": false, "nearest_neighbours_Å": {"V–F": 1.94, "Lu–F": 2.13}, "neighbours": {"Lu": "6 F at 2.13 Å [LuF₆ octahedron]", "V": "6 F at 1.94 Å [VF₆ octahedron]", "F1": "1 V at 1.94 Å and 1 Lu at 2.13 Å", "F2": "1 V at 1.94 Å and 1 Lu at 2.13 Å"}, "shortest_distances_of_other_pairs_Å": {"Lu–V": 3.99}, "lowest_mixture_of_other_formulas": [{"formula": "LuF3", "space_group": "Pnma", "share_of_atoms": 0.5, "formation_energy_eV_per_atom": -4.408, "structure_is_by_analogy": true}, {"formula": "VF3", "space_group": "R-3c", "share_of_atoms": 0.5, "formation_energy_eV_per_atom": -3.192}], "energy_above_that_mixture_meV_per_atom": 39}, "notes_on_the_results": {"notes": ["DFT reaches this structure both by itself and after a learned potential has taken the relaxation's first steps. No distortion of lower symmetry was looked for, except any that an order of spins or orbitals brings, so the crystal may be unstable against one.", "Another state ties with parallel spins, which are shown by convention.", "The lowest orders that were compared lie within 1 meV per magnetic atom of each other, so in this method the crystal would order only below about 10 K, if at all, unless other pairs of spins couple more strongly.", "Through its 6 F, Lu shares corners with 6 V. Through its 6 F, V shares corners with 6 Lu.", "The magnetic order is undecided, since the lowest states are too close to rank with confidence.", "The gap depends on the order: in r²SCAN+U and on the same k-points, another state, with opposed spins and no net moment, has a gap that is 0.09 eV wider.", "Occupations of the d shells' natural orbitals, out of 1 for each spin, with U = 1 eV on V: V, majority 0.99 × 2, 0.19 × 2, 0.10 and minority 0.17 × 2, 0.08, 0.07 × 2.", "The electrons with a U may settle in several states, and this is the lowest that a search found in this cell.", "The band gap is indirect, from the zone-boundary point k = (1, 0, 0) to Γ. Both edges of the gap belong to the majority spin. The least direct gap within one spin lies at the zone-boundary point k = (1, 0, 0). Here k is in the reciprocal axes of the conventional cell."]}, "run_times": {"relaxation_and_ground_state": ["The learned potential PET-OMat, first guess at the structure, which DFT may not use (8 atoms): 20 s on 4 vCPUs (AMD EPYC).", "r²SCAN+U single point, 16 runs: from 6 s (8 atoms, 48 k-points, light settings) to 53 s (16 atoms, 150 k-points, spin-polarised) on 4 vCPUs, summing to 3.4 min.", "r²SCAN+U single point (8 atoms, 300 k-points, spin-polarised): 32 s on 16 vCPUs (Intel Xeon).", "r²SCAN+U search for the lowest filling of the orbitals, 3 runs (8 atoms, spin-polarised, light settings): from 6 s to 38 s (both of those: 3×3×3 k-mesh) on 4 vCPUs, summing to 63 s.", "r²SCAN+U relaxation, 2 runs (8 atoms, spin-polarised): 14 s (48 k-points, 7 steps) and 49 s (4×4×4 k-mesh, 9 steps) on 4 vCPUs.", "r²SCAN+U single point with band energies, 2 runs (8 atoms, 300 k-points, spin-polarised): 22 s (bands at 10 k-points) and 55 s (bands at 133 k-points) on 4 vCPUs (Intel Xeon).", "Together these used 37 vCPU-minutes."]}}